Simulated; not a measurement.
{"formula": "Rb2Ga2P2S9", "space_group": "Pmn2_1", "property": "band gap", "method": {"name": "HSE06, without phonons or spin–orbit coupling, but for the values that name the coupling", "program": "dft", "known_error": "In our tests on 150 semiconductors to which it gave 1 to 4 eV, HSE06 missed the measured gap by 0.3 eV on average, and was up to about 1 eV too narrow in ionic ones."}, "notes": ["Coordinates of k are in the reciprocal axes of the conventional cell."], "structure": {"cell": {"a": 7.06, "b": 11.841, "c": 9.64}, "sites": [["Rb", "2a", 0, 0.0988, 0], ["Rb", "2a", 0, 0.6135, 0.3413], ["Ga", "4b", 0.2422, 0.2967, 0.3019], ["P", "2a", 0, 0.0563, 0.4227], ["P", "2a", 0, 0.3125, 0.6179], ["S", "2a", 0, 0.1328, 0.6222], ["S", "2a", 0, 0.3468, 0.8176], ["S", "2a", 0, 0.3587, 0.1744], ["S", "2a", 0, 0.6486, 0.6898], ["S", "2a", 0, 0.8945, 0.468], ["S", "4b", 0.242, 0.1005, 0.3171], ["S", "4b", 0.2422, 0.3718, 0.5238]], "relaxed_in": "r²SCAN+rVV10", "starting_structure": "a measured one from the Crystallography Open Database"}, "values": {"band_gap_eV": 3.66, "gap_type": "direct", "valence_top_at": "zone-boundary point k = (0, 0.5, 0)", "conduction_bottom_at": "zone-boundary point k = (0, 0.5, 0)", "least_direct_gap_eV": 3.66, "band_gap_with_spin_orbit_eV": 3.66}, "ground_state": {"method": "r²SCAN+rVV10", "program": "dft", "energy_above_hull_meV_per_atom": 0, "band_gap_eV": 2.91, "magnetic_order": "none"}, "notes_on_the_results": {"notes": ["Spin–orbit coupling doesn't change the gap in r²SCAN on this structure, and so is taken not to change HSE06's."]}, "run_times": {"this_property": ["HSE06 single point with band energies (30 atoms, 12 k-points, bands at 6 k-points): 38 s on 32 vCPUs (AMD EPYC).", "r²SCAN single point (30 atoms, 12 k-points): 29 s on 4 vCPUs (AMD EPYC).", "r²SCAN single point (30 atoms, 48 k-points): 24 s on 16 vCPUs (AMD EPYC).", "r²SCAN single point with band energies, 3 runs (30 atoms, 12 k-points): from 15 s (bands at 7 k-points) to 27 s (bands at 47 k-points) on 16 vCPUs (AMD EPYC), summing to 64 s.", "r²SCAN+SOC single point with band energies (30 atoms, 12 k-points, with a search for the band edges over many further k-points): 3.2 min on 16 vCPUs (AMD EPYC).", "Together these used 97 vCPU-minutes.", "Of these, the runs added for a study of the band edges with spin–orbit coupling (methods run: r²SCAN, r²SCAN+SOC) used 76 vCPU-minutes.", "A calculation may also rest on runs that weren't added for it."]}}